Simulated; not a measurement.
{"formula": "LaBO3", "space_group": "Pnma", "property": "phonon spectrum", "method": {"name": "harmonic phonons by finite displacements in r²SCAN", "program": "The DFT code for the forces and phonopy 4.13 for the interpolation, with our own scripts for the force constants and sums", "known_error": "In our tests of r²SCAN on insulators without moments, the highest optical frequency at Γ, without any longitudinal shift, was typically 1.3% from the measured one (91 crystals) and the entropy at 298 K 1.2% (62), with nine in ten within about 6 and 4%, but one soft polar mode was 30% too low."}, "notes": ["The force constants are from frozen waves at 8 distinct wavevectors, on a superlattice that is at least 10 Å across.", "The LO–TO splitting is from Born charges and ε∞ found by perturbation theory with r²SCAN.", "The optical frequencies at Γ are without the shift of the longitudinal modes.", "The sums over the modes are given whether or not the crystal survives to each temperature, and leave out anharmonicity and thermal expansion.", "An instability between the calculated wavevectors could be missed, as could a weak one to a uniform strain.", "The Debye temperature is that of a Debye spectrum with the same mean frequency, and can lie far from the usual one, which rests on the sound waves.", "The dispersion's lines are in the reciprocal axes of the conventional cell, and run from Γ up to the wave that doubles the primitive cell. A point with * is interpolated, which is least sure for the lowest branches, and can make a real mode imaginary. At ζ = 0 the longitudinal modes have their shift for that direction.", "Wavevectors q are in the reciprocal axes of the conventional cell.", "The remaining notes are on the crystal's structure and ground state.", "The gap in r²SCAN is typically 20 to 30% too narrow, by our tests."], "values": {"has_imaginary_modes": false, "highest_frequency_cm-1": 1389, "optical_frequencies_at_gamma_cm-1": [102, 109, 110, 112, 120, 122, 127, 140, 150, 169, 171, 176, 180, 184, 184, 192, 203, 204, 209, 212, 214, 221, 230, 238, 244, 256, 271, 272, 297, 310, 329, 334, 345, 571, 582, 584, 588, 597, 601, 622, 629, 702, 702, 774, 778, 936, 944, 946, 947, 1241, 1253, 1269, 1276, 1282, 1285, 1290, 1377], "highest_longitudinal_frequency_at_gamma_cm-1": 1389, "frequencies_at_zone_boundary_cm-1": {"q = (0, 0, 1/2)": [65, 65, 66, 66, 109, 109, 118, 118, 131, 131, 140, 140, 166, 166, 180, 180, 191, 191, 202, 202, 207, 207, 216, 216, 219, 219, 233, 233, 285, 285, 294, 294, 337, 337, 359, 359, 576, 576, 591, 591, 609, 609, 617, 617, 702, 702, 776, 776, 941, 941, 946, 946, 1246, 1246, 1273, 1273, 1286, 1286, 1383, 1383], "q = (1/2, 0, 1/2)": [74, 74, 87, 87, 88, 88, 96, 96, 151, 151, 152, 152, 159, 159, 196, 196, 198, 198, 205, 205, 209, 209, 215, 215, 247, 247, 248, 248, 258, 258, 276, 276, 334, 334, 340, 340, 582, 582, 585, 585, 612, 612, 613, 613, 751, 751, 752, 752, 943, 943, 944, 944, 1253, 1253, 1265, 1265, 1309, 1309, 1312, 1312], "q = (1/2, 0, 0)": [75, 75, 83, 83, 98, 98, 103, 103, 132, 132, 139, 139, 172, 172, 187, 187, 188, 188, 202, 202, 227, 227, 231, 231, 239, 239, 241, 241, 259, 259, 280, 280, 329, 329, 347, 347, 577, 577, 589, 589, 597, 597, 625, 625, 745, 745, 762, 762, 942, 942, 945, 945, 1254, 1254, 1264, 1264, 1286, 1286, 1324, 1324], "q = (0, 1/2, 0)": [87, 87, 97, 97, 121, 121, 131, 131, 138, 138, 152, 152, 179, 179, 182, 182, 195, 195, 202, 202, 211, 211, 250, 250, 252, 252, 265, 265, 283, 283, 287, 287, 332, 332, 344, 344, 590, 590, 596, 596, 607, 607, 609, 609, 702, 702, 774, 774, 928, 928, 937, 937, 1262, 1262, 1270, 1270, 1312, 1312, 1353, 1353], "q = (1/2, 1/2, 1/2)": [89, 89, 89, 89, 105, 105, 105, 105, 163, 163, 163, 163, 187, 187, 187, 187, 202, 202, 202, 202, 235, 235, 235, 235, 261, 261, 261, 261, 281, 281, 281, 281, 330, 330, 330, 330, 588, 588, 588, 588, 613, 613, 613, 613, 746, 746, 746, 746, 932, 932, 932, 932, 1277, 1277, 1277, 1277, 1311, 1311, 1311, 1311], "q = (1/2, 1/2, 0)": [91, 91, 91, 91, 128, 128, 128, 128, 146, 146, 146, 146, 198, 198, 198, 198, 204, 204, 204, 204, 233, 233, 233, 233, 258, 258, 258, 258, 278, 278, 278, 278, 329, 329, 329, 329, 592, 592, 592, 592, 609, 609, 609, 609, 746, 746, 746, 746, 932, 932, 932, 932, 1288, 1288, 1288, 1288, 1299, 1299, 1299, 1299], "q = (0, 1/2, 1/2)": [92, 92, 93, 93, 106, 106, 123, 123, 130, 130, 166, 166, 173, 173, 179, 179, 192, 192, 209, 209, 212, 212, 234, 234, 259, 259, 269, 269, 283, 283, 295, 295, 333, 333, 345, 345, 579, 579, 597, 597, 604, 604, 621, 621, 702, 702, 774, 774, 928, 928, 937, 937, 1265, 1265, 1278, 1278, 1279, 1279, 1372, 1372]}, "dispersion_cm-1": {"(ζ, 0, 0)": {"ζ = 0": [0, 0, 0, 102, 109, 110, 112, 120, 122, 127, 140, 150, 171, 176, 180, 184, 184, 191, 192, 203, 204, 212, 214, 221, 230, 238, 244, 256, 271, 272, 297, 310, 329, 332, 344, 345, 571, 582, 584, 588, 597, 601, 622, 629, 702, 750, 774, 778, 936, 946, 947, 947, 1241, 1253, 1269, 1276, 1282, 1285, 1290, 1377], "ζ = 1/4*": [39, 47, 70, 95, 96, 102, 106, 111, 126, 131, 145, 145, 176, 179, 183, 184, 185, 190, 192, 203, 212, 217, 221, 225, 231, 234, 252, 252, 262, 267, 286, 298, 327, 332, 345, 346, 573, 582, 584, 591, 595, 600, 622, 628, 716, 753, 767, 773, 938, 945, 946, 947, 1245, 1256, 1264, 1272, 1285, 1288, 1293, 1360], "ζ = 1/2": [75, 75, 83, 83, 98, 98, 103, 103, 132, 132, 139, 139, 172, 172, 187, 187, 188, 188, 202, 202, 227, 227, 231, 231, 239, 239, 241, 241, 259, 259, 280, 280, 329, 329, 347, 347, 577, 577, 589, 589, 597, 597, 625, 625, 745, 745, 762, 762, 942, 942, 945, 945, 1254, 1254, 1264, 1264, 1286, 1286, 1324, 1324]}, "(0, ζ, 0)": {"ζ = 0": [0, 0, 0, 102, 109, 110, 112, 120, 122, 134, 140, 150, 169, 171, 176, 180, 184, 186, 192, 203, 204, 209, 214, 221, 230, 238, 244, 256, 271, 272, 297, 310, 329, 334, 345, 368, 571, 582, 588, 590, 597, 601, 622, 629, 702, 702, 774, 778, 936, 944, 946, 947, 1241, 1253, 1276, 1282, 1285, 1290, 1374, 1377], "ζ = 1/4*": [46, 58, 96, 100, 110, 114, 125, 127, 131, 133, 158, 160, 162, 178, 180, 183, 184, 190, 199, 202, 225, 226, 227, 227, 242, 246, 246, 264, 268, 275, 291, 301, 321, 330, 341, 362, 585, 588, 592, 599, 599, 600, 615, 615, 702, 702, 774, 776, 930, 939, 940, 943, 1251, 1261, 1271, 1277, 1288, 1316, 1353, 1371], "ζ = 1/2": [87, 87, 97, 97, 121, 121, 131, 131, 138, 138, 152, 152, 179, 179, 182, 182, 195, 195, 202, 202, 211, 211, 250, 250, 252, 252, 265, 265, 283, 283, 287, 287, 332, 332, 344, 344, 590, 590, 596, 596, 607, 607, 609, 609, 702, 702, 774, 774, 928, 928, 937, 937, 1262, 1262, 1270, 1270, 1312, 1312, 1353, 1353]}, "(0, 0, ζ)": {"ζ = 0": [0, 0, 0, 102, 109, 110, 113, 120, 122, 127, 140, 150, 169, 171, 176, 184, 184, 192, 203, 204, 205, 209, 212, 214, 221, 230, 238, 256, 271, 272, 297, 310, 329, 334, 342, 378, 571, 582, 584, 588, 597, 611, 622, 629, 702, 702, 774, 778, 936, 944, 946, 947, 1241, 1253, 1269, 1276, 1282, 1290, 1377, 1389], "ζ = 1/4*": [34, 34, 58, 89, 93, 115, 119, 122, 124, 136, 144, 147, 160, 170, 183, 184, 189, 192, 196, 199, 201, 203, 214, 221, 221, 222, 240, 243, 276, 279, 293, 305, 332, 340, 342, 373, 573, 580, 586, 595, 596, 613, 620, 624, 702, 702, 775, 777, 938, 944, 945, 947, 1242, 1251, 1270, 1275, 1283, 1288, 1379, 1388], "ζ = 1/2": [65, 65, 66, 66, 109, 109, 118, 118, 131, 131, 140, 140, 166, 166, 180, 180, 191, 191, 202, 202, 207, 207, 216, 216, 219, 219, 233, 233, 285, 285, 294, 294, 337, 337, 359, 359, 576, 576, 591, 591, 609, 609, 617, 617, 702, 702, 776, 776, 941, 941, 946, 946, 1246, 1246, 1273, 1273, 1286, 1286, 1383, 1383]}}, "density_of_states": {"bin_width_cm-1": 100, "percent_of_modes": [7, 23, 23, 7, 0, 7, 6, 7, 0, 7, 0, 0, 9, 4]}, "mean_frequency_cm-1": 485, "mean_frequency_by_element_cm-1": {"La": 133, "B": 908, "O": 461}, "debye_temperature_of_the_mean_frequency_K": 931, "widest_gap_cm-1": 294, "branch_groups": [{"branches": 32, "range_cm-1": [0, 310], "kinetic_energy_percent": {"O": 58, "La": 37}}, {"branches": 4, "range_cm-1": [319, 378], "kinetic_energy_percent": {"O": 82, "B": 13}}, {"branches": 8, "range_cm-1": [571, 629], "kinetic_energy_percent": {"O": 91}}, {"branches": 4, "range_cm-1": [702, 778], "kinetic_energy_percent": {"B": 78, "O": 22}}, {"branches": 4, "range_cm-1": [927, 947], "kinetic_energy_percent": {"O": 100}}, {"branches": 8, "range_cm-1": [1241, 1389], "kinetic_energy_percent": {"B": 74, "O": 26}}], "zero_point_energy_meV_per_atom": 90.2, "vibrational_free_energy_meV_per_atom": {"50 K": 90, "100 K": 88, "200 K": 79, "298 K": 64, "600 K": -17, "1000 K": -175}, "vibrational_entropy_J_per_K_mol_atoms": {"50 K": 1.2, "100 K": 4.9, "200 K": 12.5, "298 K": 18.5, "600 K": 31.9, "1000 K": 43.5}, "isochoric_heat_capacity_J_per_K_mol_atoms": {"50 K": 2.9, "100 K": 8.1, "200 K": 13.6, "298 K": 16.7, "600 K": 21.4, "1000 K": 23.4}, "isochoric_specific_heat_at_298_K_J_per_g_K": 0.422, "mean_on_site_force_constant_N_per_m": {"La": 181, "B": 635, "O": 299}, "rms_displacement_along_one_axis_at_298_K_Å": {"La": 0.071, "B": 0.076, "O": 0.091}, "rms_displacement_along_one_axis_at_0_K_Å": {"La": 0.033, "B": 0.052, "O": 0.06}, "rms_displacement_by_axis_at_298_K_Å": {"La": {"a": 0.073, "b": 0.07, "c": 0.069}, "B": {"a": 0.079, "b": 0.072, "c": 0.076}, "O": {"a": 0.101, "b": 0.085, "c": 0.087}}}, "structure": {"cell": {"a": 5.864, "b": 5.116, "c": 8.266}, "sites": [["La", "4c", 0.2436, 0.25, 0.0845], ["B", "4c", 0.0825, 0.25, 0.7395], ["O", "4c", 0.0958, 0.25, 0.5742], ["O", "8d", 0.0869, 0.0183, 0.8236]], "relaxed_in": "r²SCAN", "starting_structure": "a measured one from the Crystallography Open Database"}, "ground_state": {"method": "r²SCAN", "program": "dft", "energy_above_hull_meV_per_atom": 0, "magnetic_order": "none"}, "notes_on_the_results": {"notes": ["The zone's boundary is listed only where a wave doubles the cell. The softest mode there has 77% of its kinetic energy on La and 19% on O, and moves the atoms mostly along b. La moves furthest."]}, "run_times": {"this_property": ["r²SCAN single point (20 atoms, 64 k-points): 14 s on 4 vCPUs (AMD EPYC).", "r²SCAN single point, 78 runs: from 7 s (20 atoms, 64 k-points) to 29 s (40 atoms, 32 k-points) on 16 vCPUs, summing to 26 min.", "r²SCAN DFPT permittivity and Born charges with their ground state (20 atoms, 36 k-points, further k-points of its own for the field's response): 15 s on 16 vCPUs (AMD EPYC).", "phonopy, phonon spectrum and thermal properties from given force constants (20 atoms): 4 s on 4 vCPUs (AMD EPYC).", "phonopy, phonon density of states from given force constants (20 atoms): 2 s on 4 vCPUs (AMD EPYC).", "phonopy, phonon dispersion from given force constants (20 atoms): 2 s on 4 vCPUs (AMD EPYC).", "Together these used 7.0 vCPU-hours."]}}